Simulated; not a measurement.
{"formula": "C3H2AgN3O3", "space_group": "P2_1/c", "property": "band gap", "method": {"name": "HSE06, without phonons or spin–orbit coupling, but for the values that name the coupling", "program": "dft", "known_error": "In our tests on 80 compounds of Cu or Ag, HSE06 missed the measured gap by 0.35 eV on average, and was usually too narrow."}, "notes": ["Coordinates of k are in the reciprocal axes of the conventional cell."], "values": {"band_gap_eV": 3.5, "gap_type": "indirect", "valence_top_at": "Γ", "conduction_bottom_at": "zone-boundary point k = (0.5, 0, 0)", "least_direct_gap_eV": 3.88, "least_direct_gap_at": "zone-boundary point k = (0.5, 0, 0)", "band_gap_with_spin_orbit_eV": 3.49}, "structure": {"cell": {"a": 3.418, "b": 15.458, "c": 9.511, "beta": 97.01}, "sites": [["Ag", "4e", 0.2441, 0.0751, 0.1745], ["C", "4e", 0.2506, 0.0852, 0.6535], ["C", "4e", 0.4171, 0.1478, 0.7591], ["C", "4e", 0.3995, 0.6175, 0.6115], ["O", "4e", 0.2107, 0.231, 0.134], ["O", "4e", 0.2899, 0.0052, 0.6817], ["O", "4e", 0.4272, 0.7158, 0.1634], ["N", "4e", 0.0578, 0.1118, 0.5323], ["N", "4e", 0.2655, 0.5887, 0.5031], ["N", "4e", 0.4013, 0.2366, 0.7425], ["H", "4e", 0.0283, 0.1759, 0.5126], ["H", "4e", 0.0652, 0.568, 0.0406]], "relaxed_in": "r²SCAN+rVV10", "starting_structure": "a measured one from the Crystallography Open Database"}, "ground_state": {"method": "r²SCAN+rVV10", "program": "dft", "energy_above_hull_meV_per_atom": 456, "band_gap_eV": 2.53, "magnetic_order": "none"}, "notes_on_the_results": {"notes": ["The gap with spin–orbit coupling is HSE06's, less the 0.01 eV that the coupling takes from the gap in r²SCAN on this structure."]}, "run_times": {"this_property": ["HSE06 single point with band energies (48 atoms, 24 k-points, bands at 4 k-points): 42 s on 32 vCPUs (AMD EPYC).", "r²SCAN single point (48 atoms, 20 k-points): 21 s on 4 vCPUs (AMD EPYC).", "r²SCAN single point (48 atoms, 88 k-points): 18 s on 16 vCPUs (AMD EPYC).", "r²SCAN single point with band energies, 2 runs (48 atoms, 20 k-points): 10 s (bands at 10 k-points) and 23 s (bands at 64 k-points) on 16 vCPUs (AMD EPYC).", "r²SCAN+SOC single point with band energies (48 atoms, 20 k-points, with a search for the band edges over many further k-points): 27 s on 16 vCPUs (AMD EPYC).", "Together these used 45 vCPU-minutes.", "Of these, the runs added for a study of the band edges with spin–orbit coupling (methods run: r²SCAN, r²SCAN+SOC) used 22 vCPU-minutes.", "A calculation may also rest on runs that weren't added for it."]}}